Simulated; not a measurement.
{"material": "amorphous SiO₂/largely crystalline HfO₂ with an oxide layer of 75% Sr and 25% Sc", "family": "dipole layers between amorphous silica and largely crystalline hafnia", "design": {"dopant": "Sc", "codopant": "Sr", "share": 75}, "added_cations_1e14_per_cm2": {"Sc": 1.81, "Sr": 5.44}, "method": "Learned potentials made this structure. NEP89 quenched the two films, and PET-MAD relaxed them, and then, with every mass set to 25 u, melted the middle of the stack at 5000 K, held it at 3200 K for 4.5 ps, cooled it to 1400 K in 9 ps and then to 100 K, and relaxed it. r²SCAN at 500 eV (PAW, Γ point, dipole correction) then relaxed it for up to 12 steps, towards 0.12 eV/Å. Atoms tagged 0 stayed where the potentials put them, and those tagged 2 moved as one body. The undoped stacks' and crystalline oxides' values were calculated beforehand in the DFT code, with the same PAW files. A threshold shift is the vacuum step of a blank, which is the same stack with a layer of HfO₂, less this stack's.", "check_against_measurements": "This method missed its check: for six elements, differences between mean shifts were 0.32 V off, where 0.25 was allowed and predicting no change gives 0.44. That supports a large change's direction, and not its size. The other quantities are unchecked. Measured with Sc alone, in other stacks: −0.05 V for a whole film of its oxide, with fixed charge taken out (Adachi et al., ECS Transactions 11(4), 157, 2007). Measured with Sr alone, in other stacks: the most negative of five caps of unknown dose (Kirsch et al., Applied Physics Letters, 2008), whose shifts were 0.25 to 0.6 V in size (Sivasubramani et al., VLSI Symposium 2007).", "limits": "There is no silicon channel, gate metal or fixed charge, and the layer was put at the interface by hand. The potentials have no explicit long-range electrostatics. PET-MAD's energies favour large dipoles more than r²SCAN's do, so it probably exaggerates differences between layers. The slab's free faces can set its gap. The melt's height is fixed by an assumed volume for each oxide, which the added thickness mostly repeats.", "note": "This is one small glass. Its step scatters from glass to glass by 0.6 to 1.2 V, depending on the layer, so only the mean of many is a prediction. A state's shares are as the DFT code divides it among the atoms, and another division would give other shares.", "zero_of_the_shifts": "The blank only adds HfO₂ to HfO₂, which should shift nothing, yet its vacuum step lies 0.26 ± 0.05 V from that of the stack with no layer, for an unknown cause. So the zero of these shifts is unsure by about that much, and those from the blank were mostly more negative than the measured ones.", "threshold_shift_of_all_cells_V": {"mean": -0.955, "standard_error": 0.077, "cells": 127, "mean_from_the_stack_with_no_layer": -0.691}, "r2SCAN": {"vacuum_step_hafnia_less_silica_eV": -1.154, "slab_gap_eV": 4.126, "highest_filled_state_shares": {"O": 0.95, "Si": 0.04, "Hf": 0.0, "Sr": 0.01, "Sc": 0.0}, "lowest_empty_state_shares": {"O": 0.39, "Si": 0.0, "Hf": 0.6, "Sr": 0.0, "Sc": 0.01}, "threshold_shift_V": -0.623, "largest_force_left_eV_per_angstrom": 0.093, "dopants": {"Sc": {"effective_coordination_number": 4.16, "oxygen_bond_angstrom": 2.039, "share_of_its_oxygens_on_Si": 0.7, "share_of_its_oxygens_on_Hf": 0.3}, "Sr": {"effective_coordination_number": 5.42, "oxygen_bond_angstrom": 2.538, "share_of_its_oxygens_on_Si": 0.59, "share_of_its_oxygens_on_Hf": 0.45}}, "Si_O_Si_bridges": 42, "oxygens_on_one_Si": 13, "O_O_bonds": 0}, "structure_from_the_learned_potentials": {"cell_angstrom": [10.5, 10.5, 29.0], "elements": "O O Si O Si Si Si O O O O Si O O O O O O O Si O Si O Si O Si Si O O Si O Si O O O O O Si O O Si O Si Si O O Si O O O O Si Si O O O Si O Si O O O O O O O O Si O Si Si O O O O O Hf O O Hf Hf Hf O O Hf O O O O O Hf O O Hf Hf Hf Hf O O O O O Hf O Hf O O O Hf O O O O O O O Hf Hf Hf Hf Hf O Hf Hf O O O O O O Hf O O Hf O O O Hf O O Hf O O O Sr Sr O O Sr O Sc O O O O Sr O Sc O Sr Sr", "tags": "10101110010010010110101010010010010000111011101000000100111001110110001011212111111121122221121212111121122121122222111111212111111121111221111111111111111111111", "positions_angstrom": [[3.645, 1.413, 9.875], [4.858, 1.587, 7.476], [5.038, 6.874, 9.407], [4.294, 5.002, 6.554], [0.204, 3.372, 11.175], [3.079, 2.396, 11.114], [2.053, 7.709, 13.924], [9.667, 4.363, 5.958], [8.791, 8.791, 8.102], [1.589, 3.754, 14.927], [9.619, 6.216, 7.622], [8.195, 3.984, 6.579], [6.177, 4.973, 12.552], [8.882, 0.385, 5.007], [7.023, 5.058, 6.223], [9.121, 3.221, 10.585], [2.601, 3.229, 5.743], [8.802, 9.196, 14.511], [6.496, 3.694, 10.19], [2.325, 1.642, 5.843], [0.224, 5.065, 10.824], [7.65, 1.052, 5.853], [2.843, 1.343, 12.296], [9.894, 7.629, 8.358], [6.556, 8.764, 13.207], [5.708, 5.776, 6.811], [1.197, 8.036, 6.082], [9.764, 5.071, 14.726], [0.794, 8.129, 7.68], [0.125, 5.529, 6.528], [5.548, 8.131, 10.241], [8.999, 10.402, 8.108], [2.305, 1.253, 7.446], [1.779, 3.2, 10.612], [0.942, 1.291, 5.101], [7.701, 0.554, 7.405], [5.988, 5.991, 8.399], [3.509, 1.893, 8.353], [9.141, 0.246, 9.709], [8.906, 6.515, 12.348], [5.444, 4.446, 11.196], [0.524, 9.231, 5.23], [10.125, 9.816, 13.751], [7.225, 9.692, 14.303], [9.777, 9.82, 12.137], [8.339, 3.732, 8.176], [0.693, 4.761, 14.006], [3.242, 3.494, 8.363], [4.696, 9.592, 6.919], [5.389, 7.23, 6.149], [7.774, 2.646, 5.8], [4.857, 0.524, 6.218], [4.173, 8.086, 6.827], [8.211, 5.618, 10.042], [3.883, 7.493, 8.321], [3.593, 0.827, 5.234], [8.024, 4.039, 9.734], [0.132, 1.664, 11.542], [9.519, 6.109, 10.92], [1.544, 5.079, 7.188], [6.196, 0.616, 5.32], [1.156, 10.033, 10.221], [4.642, 5.729, 10.52], [9.916, 7.455, 9.989], [0.556, 6.672, 5.462], [2.965, 8.076, 12.685], [0.394, 3.657, 12.837], [10.387, 0.167, 5.587], [2.803, 8.039, 5.966], [2.924, 4.26, 6.958], [10.408, 0.237, 10.842], [10.269, 0.291, 7.198], [3.625, 1.432, 19.123], [8.33, 0.952, 21.082], [5.968, 4.505, 22.169], [0.355, 7.93, 20.058], [1.694, 6.251, 23.146], [4.911, 6.282, 20.708], [2.91, 4.481, 19.356], [1.404, 6.244, 19.389], [6.697, 5.907, 17.326], [3.05, 0.905, 16.984], [7.138, 0.767, 13.975], [8.346, 7.947, 21.219], [9.379, 1.002, 22.924], [0.894, 1.003, 20.014], [0.415, 4.52, 19.912], [5.967, 1.004, 22.176], [8.165, 2.752, 23.27], [3.023, 8.003, 23.107], [6.856, 6.257, 21.551], [1.841, 9.717, 17.579], [2.892, 8.012, 19.372], [1.694, 9.748, 23.149], [3.946, 8.012, 21.253], [6.857, 2.754, 21.551], [1.435, 2.798, 19.439], [8.163, 6.247, 23.266], [7.454, 6.176, 19.49], [5.148, 7.41, 17.537], [3.012, 7.704, 15.262], [9.936, 6.316, 18.474], [9.38, 4.503, 22.911], [1.956, 6.441, 17.458], [6.784, 1.605, 15.76], [3.019, 1.0, 23.097], [10.442, 2.745, 22.208], [6.576, 9.764, 15.809], [6.857, 9.754, 21.554], [8.362, 4.476, 21.193], [2.446, 6.258, 21.283], [8.162, 9.748, 23.277], [10.441, 6.25, 22.21], [10.441, 9.748, 22.219], [5.966, 8.004, 22.178], [0.654, 4.498, 23.984], [3.89, 4.578, 21.225], [3.941, 0.991, 21.246], [6.223, 9.226, 17.708], [8.96, 4.534, 19.201], [5.38, 2.542, 18.589], [8.27, 4.673, 17.328], [9.379, 8.003, 22.92], [8.879, 7.944, 19.256], [3.021, 4.504, 23.096], [7.277, 2.866, 19.497], [1.806, 2.509, 17.484], [5.43, 4.414, 17.814], [2.658, 0.986, 15.134], [8.448, 1.239, 16.798], [3.202, 8.093, 17.292], [4.905, 9.762, 20.704], [0.653, 1.003, 23.993], [8.524, 1.041, 18.85], [7.82, 7.827, 17.425], [6.824, 6.095, 15.287], [7.47, 3.25, 14.984], [1.693, 2.75, 23.144], [0.652, 7.997, 23.991], [2.479, 9.776, 21.262], [1.212, 9.657, 19.512], [9.688, 9.822, 18.759], [9.782, 2.65, 18.705], [2.525, 2.749, 21.3], [3.293, 9.532, 10.82], [7.768, 8.588, 11.086], [0.02, 0.758, 14.295], [0.719, 8.641, 14.178], [9.707, 7.175, 15.945], [7.237, 9.368, 19.509], [7.725, 4.935, 13.957], [4.819, 2.091, 16.609], [6.468, 0.85, 18.174], [4.27, 3.398, 11.553], [4.342, 9.816, 17.289], [9.912, 2.937, 16.169], [1.477, 6.16, 13.788], [1.6, 1.848, 13.761], [4.967, 2.809, 20.653], [5.05, 7.017, 13.444], [3.156, 4.432, 16.726]]}, "structure_after_r2SCAN": {"cell_angstrom": [10.5, 10.5, 29.0], "elements": "O O Si O Si Si Si O O O O Si O O O O O O O Si O Si O Si O Si Si O O Si O Si O O O O O Si O O Si O Si Si O O Si O O O O Si Si O O O Si O Si O O O O O O O O Si O Si Si O O O O O Hf O O Hf Hf Hf O O Hf O O O O O Hf O O Hf Hf Hf Hf O O O O O Hf O Hf O O O Hf O O O O O O O Hf Hf Hf Hf Hf O Hf Hf O O O O O O Hf O O Hf O O O Hf O O Hf O O O Sr Sr O O Sr O Sc O O O O Sr O Sc O Sr Sr", "tags": "10101110010010010110101010010010010000111011101000000100111001110110001011212111111121122221121212111121122121122222111111212111111121111221111111111111111111111", "positions_angstrom": [[3.607, 1.4, 9.869], [4.858, 1.587, 7.476], [5.002, 6.847, 9.396], [4.294, 5.002, 6.554], [0.109, 3.359, 11.128], [3.016, 2.365, 11.107], [1.854, 7.688, 13.852], [9.667, 4.363, 5.958], [8.791, 8.791, 8.102], [1.389, 3.739, 14.82], [9.619, 6.216, 7.622], [8.195, 3.984, 6.579], [6.082, 4.979, 12.476], [8.882, 0.385, 5.007], [7.023, 5.058, 6.223], [9.035, 3.173, 10.564], [2.601, 3.229, 5.743], [8.599, 9.185, 14.438], [6.421, 3.675, 10.132], [2.325, 1.642, 5.843], [0.162, 5.025, 10.716], [7.65, 1.052, 5.853], [2.773, 1.318, 12.284], [9.894, 7.629, 8.358], [6.385, 8.756, 13.083], [5.708, 5.776, 6.811], [1.197, 8.036, 6.082], [9.548, 5.039, 14.712], [0.794, 8.129, 7.68], [0.125, 5.529, 6.528], [5.494, 8.082, 10.27], [8.999, 10.402, 8.108], [2.305, 1.253, 7.446], [1.706, 3.164, 10.619], [0.942, 1.291, 5.101], [7.701, 0.554, 7.405], [5.988, 5.991, 8.399], [3.509, 1.893, 8.353], [9.113, 0.264, 9.697], [8.898, 6.505, 12.32], [5.363, 4.419, 11.135], [0.524, 9.231, 5.23], [9.942, 9.814, 13.728], [7.025, 9.686, 14.196], [9.676, 9.804, 12.103], [8.339, 3.732, 8.176], [0.462, 4.761, 13.953], [3.242, 3.494, 8.363], [4.696, 9.592, 6.919], [5.389, 7.23, 6.149], [7.774, 2.646, 5.8], [4.857, 0.524, 6.218], [4.173, 8.086, 6.827], [8.15, 5.6, 10.047], [3.883, 7.493, 8.321], [3.593, 0.827, 5.234], [7.96, 4.026, 9.718], [0.076, 1.643, 11.56], [9.484, 6.089, 10.891], [1.544, 5.079, 7.188], [6.196, 0.616, 5.32], [1.107, 10.021, 10.232], [4.543, 5.682, 10.454], [9.893, 7.437, 9.978], [0.556, 6.672, 5.462], [2.758, 8.03, 12.6], [0.147, 3.684, 12.774], [10.387, 0.167, 5.587], [2.803, 8.039, 5.966], [2.924, 4.26, 6.958], [10.35, 0.216, 10.841], [10.269, 0.291, 7.198], [3.316, 1.45, 18.984], [8.007, 0.965, 20.946], [5.642, 4.521, 22.027], [0.047, 7.947, 19.949], [1.368, 6.267, 23.004], [4.592, 6.296, 20.57], [2.599, 4.505, 19.203], [1.089, 6.259, 19.257], [6.42, 5.921, 17.214], [2.755, 0.914, 16.84], [6.938, 0.761, 13.874], [8.01, 7.975, 21.083], [9.053, 1.018, 22.781], [0.623, 1.009, 19.889], [0.106, 4.529, 19.789], [5.641, 1.02, 22.034], [7.839, 2.768, 23.128], [2.697, 8.019, 22.965], [6.53, 6.273, 21.408], [1.556, 9.723, 17.444], [2.585, 8.01, 19.24], [1.368, 9.764, 23.007], [3.626, 8.026, 21.123], [6.531, 2.77, 21.409], [1.127, 2.805, 19.298], [7.837, 6.263, 23.124], [7.146, 6.186, 19.363], [4.864, 7.418, 17.453], [2.842, 7.639, 15.162], [9.628, 6.329, 18.377], [9.054, 4.519, 22.768], [1.604, 6.488, 17.309], [6.5, 1.583, 15.656], [2.693, 1.016, 22.954], [10.116, 2.761, 22.065], [6.309, 9.729, 15.667], [6.531, 9.77, 21.412], [8.034, 4.479, 21.055], [2.128, 6.27, 21.147], [7.836, 9.764, 23.134], [10.115, 6.266, 22.068], [10.115, 9.764, 22.077], [5.64, 8.02, 22.035], [0.328, 4.514, 23.841], [3.569, 4.59, 21.087], [3.617, 1.006, 21.105], [5.931, 9.227, 17.564], [8.659, 4.53, 19.074], [5.068, 2.558, 18.449], [7.987, 4.684, 17.206], [9.053, 8.019, 22.777], [8.581, 7.97, 19.138], [2.695, 4.52, 22.953], [6.961, 2.857, 19.358], [1.509, 2.526, 17.338], [5.147, 4.429, 17.692], [2.374, 0.925, 14.995], [8.177, 1.204, 16.675], [2.928, 8.108, 17.182], [4.59, 9.776, 20.551], [0.327, 1.019, 23.85], [8.202, 1.037, 18.717], [7.54, 7.831, 17.303], [6.518, 6.084, 15.181], [7.197, 3.235, 14.923], [1.367, 2.766, 23.002], [0.326, 8.013, 23.849], [2.168, 9.777, 21.129], [0.91, 9.668, 19.371], [9.403, 9.834, 18.638], [9.482, 2.639, 18.592], [2.208, 2.774, 21.161], [3.256, 9.532, 10.836], [7.714, 8.53, 11.06], [-0.22, 0.775, 14.256], [0.553, 8.658, 14.161], [9.547, 7.171, 15.916], [6.949, 9.431, 19.362], [7.53, 4.908, 13.947], [4.503, 2.115, 16.473], [6.163, 0.877, 17.979], [4.206, 3.369, 11.533], [4.059, 9.826, 17.138], [9.688, 2.855, 16.06], [1.23, 6.163, 13.727], [1.368, 1.846, 13.624], [4.649, 2.822, 20.517], [4.879, 7.009, 13.355], [2.898, 4.484, 16.608]]}, "run_times": ["melt and quench of 2 cells with the learned potential PET-MAD, 64 runs (161 atoms): 1,983 to 5,101 s each on 4 vCPUs (AMD EPYC, Intel Xeon).", "r²SCAN relaxation, 127 runs (161 atoms): 94 to 748 s each on 16 vCPUs (AMD EPYC, Intel Xeon).", "HSE06 single point, 4 runs (161 atoms): 388 to 964 s each on 16 vCPUs (AMD EPYC, Intel Xeon)."]}